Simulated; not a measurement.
{"material": "amorphous SiO₂/largely crystalline HfO₂ with an oxide layer of 75% Rb and 25% Ga", "family": "dipole layers between amorphous silica and largely crystalline hafnia", "design": {"dopant": "Ga", "codopant": "Rb", "share": 75}, "added_cations_1e14_per_cm2": {"Ga": 1.81, "Rb": 5.44}, "method": "Learned potentials made this structure. NEP89 quenched the two films, and PET-MAD relaxed them, and then, with every mass set to 25 u, melted the middle of the stack at 5000 K, held it at 3200 K for 4.5 ps, cooled it to 1400 K in 9 ps and then to 100 K, and relaxed it. r²SCAN at 500 eV (PAW, Γ point, dipole correction) then relaxed it for up to 12 steps, towards 0.12 eV/Å. Atoms tagged 0 stayed where the potentials put them, and those tagged 2 moved as one body. The undoped stacks' and crystalline oxides' values were calculated beforehand in the DFT code, with the same PAW files. A threshold shift is the vacuum step of a blank, which is the same stack with a layer of HfO₂, less this stack's.", "check_against_measurements": "This method missed its check: for six elements, differences between mean shifts were 0.32 V off, where 0.25 was allowed and predicting no change gives 0.44. That supports a large change's direction, and not its size. The other quantities are unchecked. No measured shift was compared for Ga. No measured shift was compared for Rb.", "limits": "There is no silicon channel, gate metal or fixed charge, and the layer was put at the interface by hand. The potentials have no explicit long-range electrostatics. PET-MAD's energies favour large dipoles more than r²SCAN's do, so it probably exaggerates differences between layers. The slab's free faces can set its gap. The melt's height is fixed by an assumed volume for each oxide, which the added thickness mostly repeats.", "note": "This is one small glass. Its step scatters from glass to glass by 0.6 to 1.2 V, depending on the layer, so only the mean of many is a prediction. A state's shares are as the DFT code divides it among the atoms, and another division would give other shares.", "zero_of_the_shifts": "The blank only adds HfO₂ to HfO₂, which should shift nothing, yet its vacuum step lies 0.26 ± 0.05 V from that of the stack with no layer, for an unknown cause. So the zero of these shifts is unsure by about that much, and those from the blank were mostly more negative than the measured ones.", "threshold_shift_of_all_cells_V": {"mean": -1.394, "standard_error": 0.114, "cells": 125, "mean_from_the_stack_with_no_layer": -1.127}, "r2SCAN": {"vacuum_step_hafnia_less_silica_eV": 0.085, "slab_gap_eV": 4.036, "highest_filled_state_shares": {"O": 0.95, "Si": 0.01, "Hf": 0.03, "Rb": 0.01, "Ga": 0.0}, "lowest_empty_state_shares": {"O": 0.69, "Si": 0.2, "Hf": 0.01, "Rb": 0.08, "Ga": 0.01}, "threshold_shift_V": -1.862, "largest_force_left_eV_per_angstrom": 0.822, "dopants": {"Ga": {"effective_coordination_number": 4.43, "oxygen_bond_angstrom": 1.887, "share_of_its_oxygens_on_Si": 0.67, "share_of_its_oxygens_on_Hf": 0.33}, "Rb": {"effective_coordination_number": 6.26, "oxygen_bond_angstrom": 2.933, "share_of_its_oxygens_on_Si": 0.64, "share_of_its_oxygens_on_Hf": 0.45}}, "Si_O_Si_bridges": 43, "oxygens_on_one_Si": 10, "O_O_bonds": 0}, "structure_from_the_learned_potentials": {"cell_angstrom": [10.5, 10.5, 30.0], "elements": "O O Si O Si Si Si O O O O Si O O O O O O O Si O Si O Si O Si Si O O Si O Si O O O O O Si O O Si O Si Si O O Si O O O O Si Si O O O Si O Si O O O O O O O O Si O Si Si O O O O O Hf O O Hf Hf Hf O O Hf O O O O O Hf O O Hf Hf Hf Hf O O O O O Hf O Hf O O O Hf O O O O O O O Hf Hf Hf Hf Hf O Hf Hf O O O O O O Hf O O Hf O O O Hf O O Hf O O O Rb Ga O O Rb Rb Rb Rb O O O Rb O Ga", "tags": "10101110010010010110101010010010010000111011101000000100111001110110001011212111111121122221121212111121122121122222111111212111111121111221111111111111111111", "positions_angstrom": [[3.593, 1.234, 10.234], [4.858, 1.587, 7.879], [4.962, 6.716, 9.797], [4.294, 5.002, 6.957], [0.595, 3.016, 14.067], [4.71, 1.665, 11.405], [2.705, 5.087, 14.761], [9.667, 4.363, 6.362], [8.791, 8.791, 8.505], [4.377, 0.994, 12.802], [9.619, 6.216, 8.025], [8.195, 3.984, 6.982], [4.003, 5.819, 10.75], [8.882, 0.385, 5.41], [7.023, 5.058, 6.626], [10.135, 4.334, 10.207], [2.601, 3.229, 6.146], [10.451, 10.463, 14.102], [8.057, 2.899, 10.993], [2.325, 1.642, 6.246], [1.172, 4.438, 14.667], [7.65, 1.052, 6.256], [2.691, 6.65, 15.1], [9.894, 7.629, 8.761], [3.455, 4.923, 13.275], [5.708, 5.776, 7.214], [1.197, 8.036, 6.486], [2.009, 4.288, 11.224], [0.794, 8.129, 8.083], [0.125, 5.529, 6.931], [5.972, 7.481, 10.823], [8.999, 10.402, 8.511], [2.305, 1.253, 7.85], [6.47, 6.014, 13.03], [0.942, 1.291, 5.504], [7.701, 0.554, 7.808], [5.988, 5.991, 8.802], [3.509, 1.893, 8.756], [6.178, 1.178, 10.875], [0.056, 5.901, 12.272], [3.528, 4.572, 11.703], [0.524, 9.231, 5.633], [7.115, 6.582, 11.734], [0.913, 9.194, 14.156], [9.815, 2.436, 14.861], [8.339, 3.732, 8.579], [0.452, 4.503, 11.578], [3.242, 3.494, 8.766], [4.696, 9.592, 7.322], [5.389, 7.23, 6.552], [7.774, 2.646, 6.203], [4.857, 0.524, 6.621], [4.173, 8.086, 7.23], [7.8, 5.49, 10.678], [3.883, 7.493, 8.724], [3.593, 0.827, 5.638], [8.518, 4.162, 10.116], [3.671, 7.976, 19.854], [9.975, 7.37, 11.914], [1.544, 5.079, 7.591], [6.196, 0.616, 5.723], [8.164, 0.877, 12.638], [4.53, 3.306, 11.45], [10.299, 7.601, 10.327], [0.556, 6.672, 5.865], [8.819, 0.493, 10.057], [10.474, 3.342, 12.572], [10.387, 0.167, 5.99], [2.803, 8.039, 6.369], [2.924, 4.26, 7.361], [7.799, 1.309, 11.154], [10.269, 0.291, 7.601], [5.052, 2.774, 21.328], [8.583, 1.042, 21.786], [6.124, 4.527, 22.766], [8.171, 4.632, 18.203], [1.85, 6.274, 23.743], [5.022, 6.232, 21.32], [2.097, 6.159, 18.027], [1.437, 6.198, 19.989], [5.451, 7.139, 18.801], [3.867, 0.849, 17.772], [2.258, 2.625, 18.107], [8.618, 7.993, 21.743], [9.535, 1.025, 23.521], [7.64, 2.793, 20.203], [0.627, 0.611, 20.1], [6.123, 1.027, 22.773], [8.321, 2.775, 23.867], [3.179, 8.025, 23.704], [7.012, 6.28, 22.148], [5.514, 10.335, 17.737], [5.335, 5.244, 18.305], [1.85, 9.771, 23.746], [4.159, 8.015, 21.901], [7.013, 2.776, 22.148], [1.541, 2.553, 19.96], [8.319, 6.269, 23.863], [0.743, 8.146, 20.095], [9.859, 6.266, 19.43], [4.446, 7.656, 17.114], [2.465, 9.627, 17.909], [9.537, 4.526, 23.508], [2.406, 9.667, 13.66], [6.859, 3.18, 17.905], [3.175, 1.023, 23.694], [0.098, 2.767, 22.804], [7.606, 9.811, 20.234], [7.013, 9.777, 22.151], [8.508, 4.664, 21.756], [2.521, 6.335, 21.827], [8.318, 9.771, 23.874], [0.097, 6.273, 22.807], [0.097, 9.771, 22.816], [6.122, 8.027, 22.775], [0.81, 4.52, 24.58], [4.074, 4.497, 21.81], [4.142, 1.019, 21.858], [7.433, 10.011, 17.401], [9.173, 4.327, 19.827], [3.601, 4.233, 17.927], [10.082, 2.606, 19.2], [9.535, 8.025, 23.516], [8.734, 7.987, 19.638], [3.177, 4.527, 23.692], [7.206, 8.027, 18.016], [3.264, 0.93, 19.901], [2.644, 9.707, 21.874], [7.884, 10.365, 15.521], [4.852, 2.641, 18.029], [2.509, 7.735, 16.834], [5.083, 9.774, 21.368], [0.81, 1.025, 24.59], [8.994, 0.909, 19.761], [3.534, 0.87, 15.854], [7.866, 1.355, 18.098], [3.115, 4.504, 19.934], [1.849, 2.772, 23.741], [0.808, 8.02, 24.588], [9.275, 9.678, 18.46], [2.024, 9.621, 19.897], [7.136, 6.748, 20.139], [0.676, 4.392, 20.476], [2.552, 2.683, 21.846], [8.973, 5.304, 15.759], [3.093, 0.817, 14.14], [7.119, 3.236, 16.097], [3.517, 4.306, 15.902], [5.506, 8.19, 14.564], [0.769, 0.902, 11.417], [5.952, 3.483, 13.942], [0.433, 0.812, 16.838], [0.398, 8.321, 12.816], [1.862, 2.093, 13.75], [0.98, 8.54, 15.62], [2.824, 8.549, 11.25], [8.39, 7.583, 12.102], [8.877, 0.848, 14.352]]}, "structure_after_r2SCAN": {"cell_angstrom": [10.5, 10.5, 30.0], "elements": "O O Si O Si Si Si O O O O Si O O O O O O O Si O Si O Si O Si Si O O Si O Si O O O O O Si O O Si O Si Si O O Si O O O O Si Si O O O Si O Si O O O O O O O O Si O Si Si O O O O O Hf O O Hf Hf Hf O O Hf O O O O O Hf O O Hf Hf Hf Hf O O O O O Hf O Hf O O O Hf O O O O O O O Hf Hf Hf Hf Hf O Hf Hf O O O O O O Hf O O Hf O O O Hf O O Hf O O O Rb Ga O O Rb Rb Rb Rb O O O Rb O Ga", "tags": "10101110010010010110101010010010010000111011101000000100111001110110001011212111111121122221121212111121122121122222111111212111111121111221111111111111111111", "positions_angstrom": [[3.632, 1.185, 10.195], [4.858, 1.587, 7.879], [4.956, 6.713, 9.775], [4.294, 5.002, 6.957], [0.802, 3.018, 14.041], [4.792, 1.54, 11.33], [2.895, 5.086, 14.579], [9.667, 4.363, 6.362], [8.791, 8.791, 8.505], [4.495, 0.838, 12.716], [9.619, 6.216, 8.025], [8.195, 3.984, 6.982], [4.048, 5.67, 10.599], [8.882, 0.385, 5.41], [7.023, 5.058, 6.626], [10.139, 4.302, 10.202], [2.601, 3.229, 6.146], [10.391, 10.485, 14.183], [8.069, 2.875, 11.002], [2.325, 1.642, 6.246], [1.356, 4.501, 14.538], [7.65, 1.052, 6.256], [2.97, 6.668, 14.83], [9.894, 7.629, 8.761], [3.568, 4.905, 13.081], [5.708, 5.776, 7.214], [1.197, 8.036, 6.486], [2.049, 4.19, 11.121], [0.794, 8.129, 8.083], [0.125, 5.529, 6.931], [5.949, 7.422, 10.861], [8.999, 10.402, 8.511], [2.305, 1.253, 7.85], [6.469, 5.937, 13.035], [0.942, 1.291, 5.504], [7.701, 0.554, 7.808], [5.988, 5.991, 8.802], [3.509, 1.893, 8.756], [6.261, 1.092, 10.803], [0.172, 5.887, 12.204], [3.589, 4.434, 11.552], [0.524, 9.231, 5.633], [7.112, 6.512, 11.741], [0.852, 9.227, 14.178], [10.131, 2.449, 14.932], [8.339, 3.732, 8.579], [0.513, 4.448, 11.539], [3.242, 3.494, 8.766], [4.696, 9.592, 7.322], [5.389, 7.23, 6.552], [7.774, 2.646, 6.203], [4.857, 0.524, 6.621], [4.173, 8.086, 7.23], [7.784, 5.449, 10.66], [3.883, 7.493, 8.724], [3.593, 0.827, 5.638], [8.526, 4.125, 10.125], [3.969, 7.783, 19.579], [9.998, 7.342, 11.912], [1.544, 5.079, 7.591], [6.196, 0.616, 5.723], [8.206, 0.902, 12.69], [4.619, 3.188, 11.39], [10.267, 7.603, 10.325], [0.556, 6.672, 5.865], [8.868, 0.485, 10.056], [10.586, 3.305, 12.571], [10.387, 0.167, 5.99], [2.803, 8.039, 6.369], [2.924, 4.26, 7.361], [7.86, 1.276, 11.195], [10.269, 0.291, 7.601], [5.408, 2.533, 21.013], [8.915, 0.806, 21.476], [6.479, 4.277, 22.447], [8.462, 4.118, 17.698], [2.205, 6.023, 23.424], [5.376, 6.003, 20.984], [2.474, 5.986, 17.742], [1.78, 5.928, 19.69], [5.774, 6.987, 18.519], [4.243, 0.692, 17.569], [2.674, 2.395, 17.854], [8.978, 7.727, 21.425], [9.89, 0.774, 23.202], [7.924, 2.516, 19.804], [1.017, 0.381, 19.885], [6.478, 0.776, 22.454], [8.676, 2.524, 23.548], [3.534, 7.775, 23.385], [7.367, 6.029, 21.829], [5.959, 10.297, 17.678], [5.553, 5.184, 17.972], [2.205, 9.52, 23.427], [4.518, 7.774, 21.613], [7.368, 2.525, 21.829], [1.904, 2.361, 19.703], [8.674, 6.018, 23.544], [1.067, 7.861, 19.828], [10.209, 5.946, 18.966], [4.761, 7.626, 16.866], [2.81, 9.492, 17.666], [9.892, 4.275, 23.189], [2.318, 9.736, 13.614], [7.33, 2.562, 17.496], [3.53, 0.772, 23.375], [0.453, 2.516, 22.486], [7.96, 9.548, 19.909], [7.368, 9.526, 21.832], [8.862, 4.354, 21.417], [2.881, 6.077, 21.516], [8.673, 9.52, 23.555], [0.452, 6.022, 22.488], [0.452, 9.52, 22.497], [6.477, 7.776, 22.456], [1.165, 4.27, 24.262], [4.44, 4.258, 21.514], [4.514, 0.773, 21.563], [7.798, 9.646, 17.262], [9.451, 4.05, 19.44], [3.941, 4.071, 17.64], [10.446, 2.348, 18.965], [9.89, 7.775, 23.198], [9.165, 7.652, 19.357], [3.532, 4.276, 23.374], [7.577, 7.686, 17.732], [3.626, 0.695, 19.635], [3.018, 9.464, 21.582], [8.03, 9.941, 15.392], [5.281, 2.523, 17.582], [2.808, 7.64, 16.628], [5.45, 9.524, 21.052], [1.164, 0.775, 24.271], [9.459, 0.571, 19.512], [3.935, 0.652, 15.64], [8.519, 0.983, 17.762], [3.423, 4.263, 19.64], [2.204, 2.521, 23.422], [1.163, 7.769, 24.269], [9.723, 9.321, 18.256], [2.368, 9.359, 19.638], [7.547, 6.396, 19.83], [0.962, 4.164, 20.188], [2.922, 2.46, 21.546], [9.118, 5.38, 15.403], [3.206, 0.767, 14.045], [7.532, 2.232, 15.585], [3.748, 4.255, 15.647], [5.912, 8.604, 14.346], [0.806, 0.686, 11.489], [5.96, 3.423, 13.941], [0.781, 0.713, 16.677], [0.353, 8.306, 12.852], [2.119, 2.166, 13.677], [1.116, 8.443, 15.553], [3.123, 7.73, 12.239], [8.405, 7.472, 12.132], [8.775, 1.0, 14.55]]}, "run_times": ["melt and quench of 2 cells with the learned potential PET-MAD, 64 runs (158 atoms): 2,617 to 5,335 s each on 4 vCPUs (AMD EPYC, Intel Xeon).", "r²SCAN relaxation, 125 runs (158 atoms): 124 to 1,173 s each on 16 vCPUs (AMD EPYC, Intel Xeon).", "HSE06 single point, 4 runs (158 atoms): 615 to 832 s each on 16 vCPUs (Intel Xeon)."]}